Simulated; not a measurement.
{"step": "N–H + H on an anion → bare N + H₂, in a cell of charge +1", "site": "a dangling bond on N, backed by three Ga", "place": "0.9 Å into the Al₀.₂₅Ga₀.₇₅N from interface 2, the N face, (000-1), of Al₀.₂₅Ga₀.₇₅N under SiO₂", "stack": "SiO₂ on the polar faces of Al₀.₂₅Ga₀.₇₅N", "series": ["the step X–H + H on an anion → bare X + H₂, in a cell of charge +1 (X is the site's own atom), at the dangling bonds in a stack of SiO₂ on the polar faces of Al₀.₂₅Ga₀.₇₅N"], "model": "The clean cell has 266 atoms and is 11.5 × 11.5 Å in the plane. It repeats 12 Å of Al₀.₂₅Ga₀.₇₅N and 13 Å of amorphous SiO₂, with no vacuum. In the plane the Al₀.₂₅Ga₀.₇₅N has r²SCAN's lattice constant of GaN (a = 3.184 Å). About a quarter of each plane's cations are Al, at random, but its band edges are an ordered alloy's. The film is one small, fully bonded network of about 2.3 g/cm³, which stands in for the glass. Interface 1 has nine Ga–O and three Al–O bonds to the film. Interface 2 has seven N–Si and four N–Ga bonds to the film, with four Ga atoms in the film beside it. Both faces' bonding was chosen by counting electrons, to fill every bond and to offset the crystal's polarisation. The cell has one threefold Al atom and three threefold O atoms. The cell began with the bonds of a model of SiO₂ on the polar faces of GaN. That is one of 48 networks that were annealed by switching bonds under a model of springs, with six H atoms on chosen sorts of site. The learned potential PET-MAD relaxed the lowest, and r²SCAN chose among eight for a low energy, a clean gap, a small field in the channel and a usual density. The cell was aged until 47 anneals and pushes with PET-MAD proposed nothing that r²SCAN put 0.01 eV lower. r²SCAN then relaxed its atoms and its period. A real interface has many local structures, and this is only one.", "method": "Plane-wave PAW DFT in our DFT code, with waves that fade out about a cutoff of 510 eV and end at 561, the one k-point (¼, ¼, ¼) and 0.01 eV of Gaussian smearing. A model of springs sketched routes for this step, with its possible partners and the sides from which they meet. PET-MAD and another learned potential followed those, and proposed 3 routes. The meta-GGA r²SCAN took a single point at each one's top, and relaxed the ends of the lowest 2, with all atoms free in a fixed lattice. It ran a climbing-image nudged elastic band of five inner images on 1 of them. The screened hybrid HSE06 then relaxed that route's ends and band again. The values in the double range-separated hybrid HISS are single points on HSE06's structures. A charge's periodic images are removed by this study's own solution of Komsa and Pasquarello's model for layered dielectrics. A band edge is the bulk's in the same functional, lined up by the potential in its layer. Every functional's start, top and end were solved with a search for lower electronic states. This is one step at one site of one model, and another mechanism can be lower. The energies have no vibrations, tunnelling or temperature.", "known_errors": "Against 10 measured activation energies of H₂'s reaction with dangling bonds and of the H's loss, with zero-point terms, HSE06 was 0.35 eV off on average (16% of their size). That missed our marks, but beat predicting no change between like cases. The others' mean misses were: HISS 0.36 eV (17%), r²SCAN 0.39 eV (18%). At the Si and Ge of a channel, its barriers counted from H₂ in the gas were on average 0.33 eV too low (21%), and its energies to free an H atom 0.48 eV too high (18%). Some of the measured barriers count from H₂ dissolved in the oxide, which could move that first error by 0.1 eV (6%) either way. Those are all in Si, SiGe, SiC or SiO₂, and no other material's, passivant's or step's energy was checked. This stack's HSE06 barrier for holes from Al₀.₂₅Ga₀.₇₅N into amorphous SiO₂, at its (0001) face, is 2.27 eV (70%) under one laboratory's measurement. In 162 cases drawn at random, a wider search from another seed found a top over 0.1 eV lower in r²SCAN for 11, by up to 1.05 eV (65% of its barrier). In 124 cases, VASP's r²SCAN barrier on the same structures differed by 0.01 eV on average (0.9%). A site alone was relaxed once from the clean stack's structure, with no search for lower forms. ", "notes": ["In HSE06, HISS and r²SCAN the top is lower with more unpaired spins than the path had, and has that state's energy, without a relaxation of its own.", "In HSE06, HISS and r²SCAN the end has a hole in the stack's own bands, or on atoms further from the site. Its energy then may depend on this thin cell, so no barrier or reaction energy uses it."], "conventions": "The reaction energy is the end's less the start's. Each is this route's own local minimum, with the reactants or the products side by side, and their lowest form can lie well under it. Atoms keep their numbers in the clean stack, but for added ones and the site's own H, which follow those, and z runs across the layers. Each near atom is given in one periodic image, so a bond may cross the cell's edge. An IAO charge is an atom's charge in our DFT code's intrinsic atomic orbitals. This thin cell's gap is wider than the bulk's, so it can hold a carrier on atoms that it would leave in a thick layer.", "bonds_in_HSE06": {"broken": ["N7–H267", "Ga169–O251", "O171–H268"], "formed": ["Ga169–O171", "H267–H268"]}, "barrier_eV": {"HSE06": 6.2, "HISS": 6.52, "r²SCAN": 5.69}, "eV over the neutral dangling bond alone, H₂ in the gas and a hole at the valence edge of Al₀.₂₅Ga₀.₇₅N": {"start": {"HSE06": -5.86, "HISS": -6.35, "r²SCAN": -5.07}, "top": {"HSE06": 0.34, "HISS": 0.17, "r²SCAN": 0.62}}, "agreement_of_the_functionals": {"spread_of_the_barrier": "0.83 eV, or 13% of HSE06's barrier"}, "paths": {"HSE06": {"note": "These energies are of the electronic state that the band followed. With the atoms unmoved, the search for lower states lowered the top by 1.27 eV and the end by 0.49 eV. Only the start, top and end were searched.", "distance_along_it_angstrom": [0.0, 2.7, 4.98, 5.5, 7.51, 9.19, 13.8], "uncorrected_energy_eV": [0.0, 1.45, 1.32, 1.39, 1.94, 7.43, 6.6], "lengths_angstrom": {"N7–H267": [1.02, 2.63, 4.02, 3.7, 2.62, 3.59, 5.91], "Ga169–O171": [2.63, 2.99, 2.55, 2.47, 2.36, 2.0, 1.89], "Ga169–O251": [2.05, 2.0, 2.09, 2.12, 2.21, 2.47, 2.62], "O171–H268": [0.97, 0.96, 0.96, 0.96, 0.96, 1.58, 3.18], "H267–H268": [2.25, 3.37, 2.39, 2.17, 2.13, 0.83, 0.75]}}, "r²SCAN": {"note": "These energies are of the electronic state that the band followed. With the atoms unmoved, the search for lower states lowered the top by 0.71 eV and the end by 0.41 eV. Only the start, top and end were searched at first.", "distance_along_it_angstrom": [0.0, 1.58, 3.06, 4.51, 6.31, 8.19, 10.2], "uncorrected_energy_eV": [0.0, 1.46, 1.47, 6.37, 5.75, 5.7, 5.64], "lengths_angstrom": {"N7–H267": [1.02, 2.28, 2.64, 3.46, 4.75, 5.5, 5.89], "Ga169–O171": [2.58, 2.39, 2.41, 1.99, 1.9, 1.9, 1.89], "Ga169–O251": [2.07, 2.18, 2.16, 2.47, 2.61, 2.61, 2.61], "O171–H268": [0.97, 0.97, 0.97, 1.6, 2.53, 2.54, 3.2], "H267–H268": [2.2, 1.99, 2.12, 0.83, 0.74, 0.74, 0.75]}}}, "hydrogen's_vibrations_in_r²SCAN": {"moving_atoms_with_all_others_held": ["H267", "H268"], "harmonic_modes_per_cm": {"start": [582, 957, 967, 1069, 3327, 3531], "top": ["505i", 470, 560, 736, 894, 2736], "end": [91, 141, 356, 390, 461, 4366]}, "zero_point_energy_to_add_eV": {"barrier": {"H": -0.312, "D": -0.221}, "reverse_barrier": {"H": -0.025, "D": -0.018}, "reaction_energy": {"H": -0.287, "D": -0.203}}}, "rates": {"about": "Estimates as (kT/h) exp(−barrier/kT), with any zero-point term above, and with no entropy or tunnelling. They are for atoms that already lie as at that end, so the supply of a reactant isn't in them. A barrier under 0.15 eV has none, nor has a path with no top between its ends, or an end that is held or that lies over a dip. The isotope ratio is from the harmonic partition functions of the modes above. An error of 0.1 eV is a factor of 18 at 125 °C, and of 6 at 400 °C.", "forward at 125 °C": {"log10_per_second": {"HSE06": -61.6, "HISS": -65.7, "r²SCAN": -55.2}, "spread_in_decades": 10.5, "rate_over_that_with_D_for_every_moving_H": 12.2}, "forward at 400 °C": {"log10_per_second": {"HSE06": -30.9, "HISS": -33.3, "r²SCAN": -27.1}, "spread_in_decades": 6.2, "rate_over_that_with_D_for_every_moving_H": 4.1}}, "electrons_in_HSE06": {"gap of Al₀.₂₅Ga₀.₇₅N, eV": 3.72, "start": {"iao_charges": {"H267": 0.32, "H268": 0.42, "N7": -0.82, "O171": -0.81}}, "top": {"iao_charges": {"H267": 0.15, "H268": 0.1, "N7": -0.58, "O171": -0.67}, "hirshfeld_spins": {"N7": 0.73, "O171": 0.39, "H267": 0.21, "H268": 0.13}, "localised orbitals over the valence edge of Al₀.₂₅Ga₀.₇₅N": [{"eV": 0.47, "spin": "down", "filling": 0.0, "largest_shares": {"O171": 0.34, "H267": 0.22, "H268": 0.14, "O168": 0.11}}]}, "end": {"iao_charges": {"H267": 0.01, "H268": 0.01, "N7": -0.56, "O171": -0.88}, "hirshfeld_spins": {"N7": 0.74}}}, "ends_in_HSE06": {"start": [{"atom": "H267", "bonds_angstrom": {"N7": 1.019}}, {"atom": "H268", "bonds_angstrom": {"O171": 0.969}}, {"atom": "N7", "bonds_angstrom": {"H267": 1.019, "Ga20": 1.932, "Ga19": 1.939, "Ga25": 1.941}, "bond_angles_degrees": [103.7, 106.2, 110.3, 111.6, 111.7, 112.7]}, {"atom": "O171", "bonds_angstrom": {"H268": 0.969, "Si186": 1.675}, "bond_angles_degrees": [108.2]}], "end": [{"atom": "H267", "bonds_angstrom": {"H268": 0.747}}, {"atom": "H268", "bonds_angstrom": {"H267": 0.747}}, {"atom": "N7", "bonds_angstrom": {"Ga19": 1.907, "Ga25": 1.912, "Ga20": 1.922}, "bond_angles_degrees": [117.7, 118.1, 118.5]}, {"atom": "O171", "bonds_angstrom": {"Si186": 1.627, "Ga169": 1.886}, "bond_angles_degrees": [139.0]}]}, "near_atoms_in_HSE06_angstrom": {"start": {"H268": [-0.58, -0.24, 0.11], "H267": [0.26, -0.23, 2.2], "O171": [-1.36, 0.28, 0.39], "O159": [0.26, -2.09, 0.96], "O168": [2.32, 0.41, 0.84], "Si186": [-2.73, -0.52, -0.13], "Ga169": [-0.74, 2.69, 1.23], "O158": [-2.21, -1.97, -0.49], "O172": [0.98, 2.61, 0.78], "Ga157": [-1.47, -2.69, 0.99], "N7": [0.24, -0.2, 3.22], "H176": [-2.81, 0.65, 2.27], "O170": [-2.48, 2.45, 0.86], "O244": [-3.63, 0.25, -1.18], "O213": [-3.74, -0.82, 1.14], "Ga20": [-1.06, 1.08, 3.84], "Ga19": [-0.2, -2.02, 3.72], "Ga25": [2.04, 0.28, 3.78], "N10": [2.43, 2.04, 3.06], "N4": [-2.83, 0.58, 3.28], "O256": [0.68, 2.61, -3.51], "O251": [-0.44, 4.69, 0.88], "N35": [-1.07, 1.1, 5.75], "N34": [-0.21, -2.02, 5.65], "N40": [2.0, 0.29, 5.71], "Ga52": [0.23, -0.24, 6.33]}, "top, those over 0.1 Å from the start": {"H268": [0.0, 0.0, 0.0], "H267": [0.82, -0.02, -0.11], "O171": [-1.37, 0.44, 0.64], "O159": [0.31, -2.07, 1.08], "O168": [2.4, 0.41, 0.76], "Si186": [-2.65, -0.38, -0.04], "Ga169": [-0.83, 2.29, 1.17], "O158": [-2.05, -1.79, -0.48], "N7": [0.23, -0.23, 3.42], "O170": [-2.55, 2.56, 0.76], "O244": [-3.55, 0.33, -1.13]}, "end, those over 0.1 Å from the start": {"H268": [-0.82, 2.09, -1.75], "H267": [-1.5, 2.29, -1.53], "O171": [-1.45, 0.4, 0.86], "O159": [0.33, -2.07, 1.14], "Si186": [-2.62, -0.38, 0.04], "Ga169": [-0.84, 2.16, 1.15], "O158": [-2.04, -1.77, -0.48], "Ga157": [-1.4, -2.62, 0.96], "N7": [0.24, -0.27, 3.5], "H176": [-2.74, 0.57, 2.31], "O170": [-2.51, 2.66, 0.7], "O244": [-3.54, 0.35, -1.05], "O213": [-3.72, -0.92, 1.18], "Ga19": [-0.2, -2.12, 3.67]}}, "run_times": ["r²SCAN relaxation in our DFT code (266 atoms): 43 s on 16 vCPUs (AMD EPYC).", "r²SCAN single point with a search for lower states in our DFT code, 5 runs (265 to 267 atoms): 146 to 999 s each on 16 vCPUs (AMD EPYC, Intel Xeon).", "sketches of the reaction's routes from a model of springs: 4 s on 2 vCPUs (AMD EPYC).", "searches for saddles and their ends with a learned potential, and not DFT (267 atoms): 195 s on one shared H100.", "search of the reaction's routes with the learned potential PET-MAD (267 atoms): 1,138 s on 16 vCPUs (AMD EPYC).", "r²SCAN single point in our DFT code, 3 runs (267 atoms): 61 to 144 s each on 16 vCPUs (AMD EPYC, Intel Xeon 6975P-C).", "r²SCAN relaxation of a reaction's end in our DFT code, 5 runs (265 to 267 atoms): 148 to 719 s each on 16 vCPUs (AMD EPYC, AMD EPYC 9755, Intel Xeon 6975P-C).", "r²SCAN elastic band in our DFT code (267 atoms): 1,248 s on 16 vCPUs (AMD EPYC).", "HSE06 relaxation in our DFT code (266 atoms): 25 s on one H100.", "HSE06 single point with a search for lower states in our DFT code (266 atoms): 35 s on one H200.", "HSE06 relaxation of a reaction's end in our DFT code, 2 runs (267 atoms): 667 to 926 s each on 16 vCPUs (AMD EPYC, Intel Xeon).", "HSE06 elastic band in our DFT code (267 atoms): 12,046 s on 32 vCPUs (Intel Xeon).", "HSE06 single point with a search for lower states in our DFT code, 4 runs (265 to 267 atoms): 38 to 68 s each on one H100.", "HSE06 relaxation of a reaction's end in our DFT code (265 atoms): 29 s on one H100.", "HISS single point with a search for lower states in our DFT code, 5 runs (265 to 267 atoms): 53 to 87 s each on one H100.", "r²SCAN displacements of hydrogen in our DFT code, 3 runs (267 atoms): 291 to 588 s each on 16 vCPUs (AMD EPYC, Intel Xeon)."]}